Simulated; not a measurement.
{"formula": "BiHgO2Cl", "space_group": "P2_1/m", "property": "effective masses", "method": {"name": "r²SCAN+rVV10 without spin–orbit coupling or phonons, as the bare bands' conductivity masses, averaged over each edge's carriers at 300 K", "program": "The DFT code and BoltzTraP2 26.3.1", "known_error": "We have no test on bands as narrow as its holes', whose masses depend strongly on the functional, and whose real carriers often hop as small polarons, while in our tests the electrons' masses of 12 semiconductors were 8% off HSE06's."}, "notes": ["The layers lie in the bc plane.", "By the lengths of its bonds it only just counts as layered, so the mass within its layers needn't be that of separate sheets.", "A carrier's mass is the harmonic mean over directions.", "The distance to the next band is the least at one k-point, among the states within 0.1 eV of the edge.", "Spin–orbit coupling on its heavy atoms can change the masses markedly.", "Coordinates of k are in the reciprocal axes of the conventional cell.", "The remaining notes are on the crystal's structure and ground state.", "Without spin–orbit coupling, a wide gap in r²SCAN+rVV10 of an oxide of Bi is typically within about 10% of the measured edge of absorption."], "values": {"electron_mass_mₑ": 1.0, "electron_masses_by_direction_mₑ": {"at 2° from a": 0.57, "along b": 1.1, "at 2° from the normal to the ab plane": 3.9}, "electron_mass_within_layers_mₑ": 1.6, "electron_density_of_states_mass_mₑ": 1.2, "effective_density_of_conduction_states_at_300_K_per_cm3": 3.3e+19, "conduction_bottom_at": "zone-boundary point k = (0, 0, 0.5)", "distance_to_the_next_conduction_band_eV": 1.02, "hole_mass_mₑ": 3.5, "hole_masses_by_direction_mₑ": {"along b": 2.0, "at 9° from [10−1]": 4.5, "at 21° from [101]": 7.2}, "hole_mass_within_layers_mₑ": 2.8, "hole_density_of_states_mass_mₑ": 9.6, "effective_density_of_valence_states_at_300_K_per_cm3": 7.5e+20, "valence_top_at": "near k = (0.45, 0, 0.25)", "distance_to_the_next_valence_band_eV": 0.0}, "structure": {"cell": {"a": 6.137, "b": 4.202, "c": 7.578, "beta": 100.66}, "sites": [["Bi", "2e", 0.1889, 0.25, 0.4079], ["Hg", "2e", 0.1742, 0.25, 0.9137], ["O", "2e", 0.9436, 0.25, 0.582], ["O", "2e", 0.9877, 0.25, 0.1482], ["Cl", "2e", 0.5387, 0.25, 0.8082]], "relaxed_in": "r²SCAN+rVV10", "starting_structure": "a calculated one, made by putting other elements into a structure from the Materials Project or the Crystallography Open Database and relaxing it with the learned potential PET-OMat"}, "ground_state": {"method": "r²SCAN+rVV10", "program": "dft", "energy_above_hull_meV_per_atom": 34, "magnetic_order": "none"}, "run_times": {"this_property": ["r²SCAN+rVV10 single point with band energies, 5 runs (10 atoms, 48 k-points): from 6 s (bands at 285 k-points) to 17 s (bands at 255 k-points) on 16 vCPUs, summing to 54 s.", "r²SCAN+rVV10 single point with band energies (10 atoms, 48 k-points, bands at 1 k-point): 11 s on 4 vCPUs (Intel Xeon).", "BoltzTraP2, band interpolation and Boltzmann transport (10 atoms, 4 bands, 584 irreducible k-points): 6 s on 4 vCPUs (AMD EPYC).", "Together these used 16 vCPU-minutes."]}}